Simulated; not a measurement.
{"formula": "GaAlSb2", "space_group": "P-4m2", "property": "core-level binding energy in X-ray photoemission", "of": {"line": "Ga 2p3/2"}, "method": {"name": "HSE06 without the valence electrons' spin–orbit coupling, with a core electron taken out of one atom in a supercell of 32 atoms, and the valence electrons relaxed (ΔSCF)", "program": "dft", "known_error": "In our tests without moments, this calculation in HSE06 put 15 measured lines of elements past Ti too low by 0.4 to 2.8 eV, so only differences between one element's crystals should be set against measurements."}, "notes": ["The hole leaves the supercell charged. The DFT code adds 0.17 eV for its periodic images, with the electrons' permittivity of 12.4 that it gives in r²SCAN.", "Counted from the valence band's top, an energy tells as much of that top as of the atom's charge, and a spectrum that is counted from the Fermi level would lie higher.", "If the valence band's top is mainly of the p states of Sb, spin–orbit coupling would raise it, and the energy with it, by tenths of an eV.", "The energies are the calculation's own, with no measured line to set their scale. In the supercell, the DFT code's search for a lower state of the electrons was off. Satellites, vibrations and surfaces are left out.", "The remaining notes are on the crystal's structure and ground state.", "Without spin–orbit coupling, a narrow gap in r²SCAN+rVV10 of a compound of Sb, Te, Hg or Tl can be too wide as well as too narrow.", "With spin–orbit coupling a gap in r²SCAN+rVV10 is usually too narrow, so it needn't be nearer the real one than the gap without."], "structure": {"cell": {"a": 4.338, "c": 6.129}, "sites": [["Ga", "1a", 0, 0, 0], ["Al", "1c", 0.5, 0.5, 0.5], ["Sb", "2g", 0, 0.5, 0.2487]], "relaxed_in": "r²SCAN+rVV10", "starting_structure": "an ordered model of a disordered alloy, made by putting other elements into a structure from the Materials Project or the Crystallography Open Database and relaxing it with the learned potential PET-OMat"}, "values": {"binding_energy_from_the_valence_band_top_eV": 1113.8, "counted_from": "the valence band's top"}, "ground_state": {"method": "r²SCAN+rVV10", "program": "dft", "energy_above_hull_meV_per_atom": 4, "magnetic_order": "none"}, "notes_on_the_results": {"notes": ["The same calculation in plain r²SCAN gives 1119.37 eV. Part of that difference is the core's own, and alike in all of the element's crystals."]}, "run_times": {"this_property": ["HSE06 single point (4 atoms, 64 k-points): 9 s on 16 vCPUs (AMD EPYC).", "r²SCAN DFPT permittivity and Born charges with their ground state (4 atoms, 256 k-points, 2,048-point k-mesh for the density and further k-points of its own for the field's response): 1.7 min on 4 vCPUs (AMD EPYC).", "pydefect, image-charge correction: 3 s on 4 vCPUs (AMD EPYC).", "HSE06 ΔSCF core-level binding energy from a ground state and a spin-polarised core-hole run (32 atoms, 2×2×2 k-mesh): 5.9 min on 32 vCPUs (AMD EPYC).", "r²SCAN+rVV10 single point (4 atoms, 64 k-points): 5 s on 4 vCPUs (AMD EPYC).", "r²SCAN single point (4 atoms, 64 k-points): 5 s on 4 vCPUs (AMD EPYC).", "r²SCAN ΔSCF core-level binding energy from a ground state and a spin-polarised core-hole run (32 atoms, 2×2×2 k-mesh): 29 s on 16 vCPUs (AMD EPYC).", "Together these used 3.4 vCPU-hours."]}}